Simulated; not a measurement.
{"subject": "Diffusion of one Ag adatom on Al(111) under 1.5% of biaxial compression", "series": ["Adatoms on Al(111) under 1.5% of biaxial compression, in which the adatom changes", "Ag adatoms on Al(111), under strain, in which the biaxial strain changes"], "substrate": "The cell has Al₆₄ and one adatom, in 11.11 × 11.11 Å at 60°, and is 22.4 Å high. It was cut from the fcc crystal (a = 3.990 Å in r²SCAN+rVV10), with close-packed rows along x, and its lowest 32 atoms are held. The clean slab was relaxed in each semilocal method, also from one random shake, which found nothing lower by over 0.02 eV. No other reconstruction was tried, whatever the real face does.", "method": {"r²SCAN+rVV10": "Plane-wave PAW in the DFT code, with a cutoff of 450 eV (the middle of a smooth one), 3 × 3 k-points centred on Γ, Gaussian smearing of 0.15 eV extrapolated to zero, and a dipole correction. Sites and saddles were run without spin, unless a test of each found a lower magnetic state. Each site and saddle is converged to 0.03 eV/Å on DFT's own forces, and each saddle's DFT curvature along its path is negative or nearly zero, unless a doubt says otherwise. Forces had an SCF tolerance of 1e-6 eV an atom, which is looser than the default. Each energy had the default, and the program's search for lower electronic states.", "PBEsol": "Converged in the same way at its own lattice constant (+0.6%), with a cutoff of 420 eV. Its points began at r²SCAN+rVV10's, and it had no search of its own for other sites or paths.", "RPBE": "Converged in the same way at its own lattice constant (+1.9%), with a cutoff of 420 eV. Its points began at r²SCAN+rVV10's, and it had no search of its own for other sites or paths.", "search": "The learned potential PET-MAD-S v1.6.0 and then PET-OMAD-S v1.0.0, corrected to this case's 17 r²SCAN+rVV10 points, proposed the structures. From 6 unlike places it found 2 sites and traced 1 path between sites, and 4 exchanges with one surface atom, of which DFT followed the lowest if it came within about 0.6 eV of the hops. Every energy here is DFT's, but which sites a saddle joins, and the stability of each point in other directions, rest on that corrected potential. An exchange that DFT didn't follow can still end far below the adatom's lowest site.", "left_out": "The energies have no zero-point or thermal part, and no spin–orbit coupling. The cell is neutral, and the surface has no defects but those named."}, "known_errors": ["No measurement on a strained, capped, alloyed or partly covered metal was compared. Against 87 measured barriers on flat faces, mostly of metals, r²SCAN+rVV10's median error is 26% (0.08 eV), more often too high than too low, which misses our mark of 20%. Between cases that share an adatom or a substrate and differ by over 0.1 eV, it has the right order in 169 of 186 pairs, with a mean error of 47% of the mean difference. The measurements have errors too, and those of different laboratories sometimes differ severalfold. On the 67 that all three have, the median errors are 25% in r²SCAN+rVV10, 26% in PBEsol and 19% in RPBE.", "Against 26 measured adsorption energies of metal atoms, nearly all on metals, r²SCAN+rVV10's median error is 26% (0.53 eV; always guessing the measured median gives 15%), and it binds too strongly in 21. That misses our mark of 10%.", "A harder search from other starts, begun on another potential, was made for 24 random cases of this sort. It changed none of 31 barriers by over 0.03 eV, and 2 more had a value in only one of the searches. Rearranged structures are only met by chance, and it met one over 0.1 eV below the usual search's lowest in 1 of those cases. In one its lowest site was 1.6 eV (20%) higher.", "In 15 random cases on flat metals, two more layers with a finer k-mesh and more vacuum changed barriers by a mean of 0.01 eV (2% of their mean size) and at most 0.03 eV, and adsorption energies by a mean of 0.04 eV (1% or less of their mean size) and at most 0.14 eV. In 1 case the larger cell gave no barrier. In one more the two cells' lowest sites were unlike structures, 2.8 eV apart.", "In 11 random cases on flat metals, a wider cell changed barriers by a mean of 0.01 eV (3% of their mean size) and at most 0.07 eV, and adsorption energies by a mean of 0.04 eV (1% of their mean size) and at most 0.11 eV. In one more the two cells' lowest sites were unlike structures, 1.1 eV apart."], "meanings": "An adsorption energy is from the clean slab and the free atom, and is negative where the atom binds. A barrier for hopping is the highest saddle on the lowest route that was found from the adatom's lowest site to a copy of it, less that site's energy. A structure counts as rearranged, and not as a site, if an atom of the slab has left its place, or if the adatom lies over 2 Å below where it would touch the slab from above (by covalent radii).", "energies_eV": {"barrier for hopping, in the easiest direction": {"r²SCAN+rVV10": 0.07, "PBEsol": 0.06, "RPBE": 0.065}, "adsorption energy": {"r²SCAN+rVV10": -2.367, "PBEsol": -2.482, "RPBE": -1.754}}, "agreement_between_methods": ["The barrier for hopping spans 0.010 eV among these 3 methods, or 15% of their mean size.", "The adsorption energy spans 0.728 eV among these 3 methods, or 33% of their mean size.", "They agree on the sign of each energy that more than one of them gives."], "rates_per_second": {"about": "At 25, 100, 250 and 400 °C, for crossing one copy of that saddle from the site that its barrier counts from, by transition-state theory with no tunnelling or recrossing. Every method takes r²SCAN+rVV10's prefactors, which treat the adatom alone, on a held slab, as a quantum harmonic oscillator. The prefactors haven't been checked against measurements, and an error of 0.1 eV in a barrier changes a rate 49-fold at 25 °C and 5.6-fold at 400 °C.", "hopping, in the easiest direction": {"prefactor": "1.4e12, 1.4e12, 1.4e12, 1.4e12 (from vibrations of 1.8, 1.8 and 3.6 THz at the site, and 2.4 and 3.6 THz across the saddle)", "note": "The barrier is under 3 kT from 25 °C in r²SCAN+rVV10, PBEsol and RPBE. The motion is then no longer by separate hops, and the rate is only a scale.", "r²SCAN+rVV10": "8.9e10, 1.5e11, 2.9e11, 4.1e11", "PBEsol": "1.3e11, 2.1e11, 3.6e11, 4.8e11", "RPBE": "1.1e11, 1.8e11, 3.2e11, 4.4e11", "fastest_over_slowest": "1.5, 1.4, 1.2, 1.2"}}, "routes_in_r²SCAN+rVV10": {"barrier for hopping, in the easiest direction": "Routes of this height span the whole plane. On the corrected potential one of them has 2 moves, of 1.6 and 1.6 Å, and advances by (1.4, 2.4) Å."}, "sites_and_saddles_in_r²SCAN+rVV10": {"lowest site": {"place": "an fcc hollow (above no atom of the second layer)", "nearest_neighbours_A": "3 Al at 2.59", "height_over_the_clean_slab's_outermost_atom_A": 1.95, "most_displaced_atom_of_the_slab": "Al, by 0.07 Å", "adatom's_Hirshfeld_moment_muB": 0.0, "change_in_the_work_function_eV": -0.24, "atoms_around_the_adatom_A": "Ag 0.00 0.00 0.00; Al 0.00 1.67 -1.97; Al -1.45 -0.84 -1.97; Al 1.45 -0.84 -1.97; Al 2.78 1.61 -1.97; Al -2.79 1.61 -1.97; Al 0.00 -3.22 -1.97"}, "saddle of the hop": {"energy_over_the_lowest_site_eV": 0.07, "place": "a bridge", "nearest_neighbours_A": "2 Al at 2.52, 1 Al at 2.98", "height_over_the_clean_slab's_outermost_atom_A": 1.94, "most_displaced_atom_of_the_slab": "Al, by 0.14 Å", "adatom's_Hirshfeld_moment_muB": 0.0, "change_in_the_work_function_eV": -0.22, "adatom's_rough_share_of_the_motion_along_the_path": 0.96, "atoms_around_the_adatom_A": "Ag 0.00 0.00 0.00; Al -0.78 1.29 -2.02; Al 0.73 -1.32 -2.02; Al 2.02 1.17 -1.85; Al -2.08 -1.20 -1.86; Al 0.67 3.63 -1.96; Al 3.48 -1.23 -1.96; Al -3.52 1.20 -1.96; Al -0.72 -3.65 -1.96"}, "other site 1": {"energy_over_the_lowest_site_eV": 0.012, "place": "an hcp hollow (above an atom of the second layer)", "nearest_neighbours_A": "1 Al at 2.58, 2 Al at 2.59", "height_over_the_clean_slab's_outermost_atom_A": 1.97, "most_displaced_atom_of_the_slab": "Al, by 0.06 Å", "adatom's_Hirshfeld_moment_muB": 0.0, "change_in_the_work_function_eV": -0.22, "atoms_around_the_adatom_A": "Ag 0.00 0.00 0.00; Al -1.43 0.83 -1.98; Al 0.00 -1.66 -1.98; Al 1.44 0.83 -1.98; Al -2.79 -1.61 -1.99; Al 0.00 3.23 -1.99; Al 2.80 -1.61 -1.99"}}, "clean_surface": {"work_function_eV": {"r²SCAN+rVV10": 4.22, "PBEsol": 4.18, "RPBE": 4.03}}, "free_atom": {"moment_muB": {"r²SCAN+rVV10": 1.0, "PBEsol": 1.0, "RPBE": 1.0}}, "run_times": ["r²SCAN+rVV10 relaxation of a bulk metal in the DFT code (1 atoms): 7 s on 8 vCPUs (AMD EPYC).", "r²SCAN+rVV10 relaxation of a clean slab (64 atoms): 66 s on 16 vCPUs (AMD EPYC).", "search for sites and paths on the learned potential PET-MAD-S v1.6.0 (65 atoms): 301 s on 8 vCPUs (AMD EPYC).", "r²SCAN+rVV10 single points that steer the search in the DFT code, 3 runs (65 atoms): 12 to 17 s each on one H100.", "search for sites and paths on the learned potential PET-OMAD-S v1.0.0, corrected to the DFT points so far, 2 runs (65 atoms): 102 to 174 s each on 8 vCPUs (AMD EPYC, Intel Xeon).", "r²SCAN+rVV10 points that settle a minimum, and its search for lower states, in the DFT code, 2 runs (65 atoms): 27 to 29 s each on one H100.", "r²SCAN+rVV10 points that settle a saddle, and its search for lower states, in the DFT code (65 atoms): 32 s on one H100.", "r²SCAN+rVV10 single point of a clean slab, with the search for lower states, in the DFT code (64 atoms): 95 s on 16 vCPUs (AMD EPYC).", "r²SCAN+rVV10 states of a free atom in the DFT code (1 atoms): 28 s on 8 vCPUs (AMD EPYC).", "r²SCAN+rVV10 single points for the adatom's vibrations in the DFT code, 2 runs (65 atoms): 15 to 16 s each on one H100.", "PBEsol relaxation of a bulk metal in the DFT code (1 atoms): 5 s on 8 vCPUs (AMD EPYC).", "PBEsol relaxation of a clean slab, 2 runs (64 atoms): 21 to 75 s each on 16 vCPUs (AMD EPYC 9755, Intel Xeon).", "PBEsol single point of a clean slab, with the search for lower states, in the DFT code (64 atoms): 82 s on 16 vCPUs (AMD EPYC 9755).", "PBEsol states of a free atom in the DFT code (1 atoms): 9 s on 8 vCPUs (AMD EPYC).", "PBEsol points that settle a minimum, and its search for lower states, in the DFT code, 2 runs (65 atoms): 24 to 28 s each on one H100.", "PBEsol points that settle a saddle, and its search for lower states, in the DFT code (65 atoms): 26 s on one H100.", "RPBE relaxation of a bulk metal in the DFT code (1 atoms): 6 s on 8 vCPUs (AMD EPYC).", "RPBE relaxation of a clean slab, 2 runs (64 atoms): 14 to 60 s each on 16 vCPUs (AMD EPYC, AMD EPYC 9755).", "RPBE single point of a clean slab, with the search for lower states, in the DFT code (64 atoms): 136 s on 16 vCPUs (AMD EPYC 9755).", "RPBE states of a free atom in the DFT code (1 atoms): 10 s on 8 vCPUs (AMD EPYC).", "RPBE points that settle a minimum, and its search for lower states, in the DFT code, 2 runs (65 atoms): 18 s each on one H100.", "RPBE points that settle a saddle, and its search for lower states, in the DFT code (65 atoms): 25 s on one H100."]}